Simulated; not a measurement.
{"formula": "CdSn5Br12", "space_group": "C2/m", "property": "Mössbauer parameters", "of": {"nucleus": "119Sn"}, "method": {"name": "r²SCAN+rVV10", "program": "dft", "known_error": "In our tests its isomer shifts missed 27 measured ones by 0.12 mm/s on average, and its splittings were typically a quarter off, and too large for tin(II)."}, "notes": ["The parameters are for atoms at rest. Velocities are for the γ ray of 23.87 keV. The splitting has the sign of eQVzz, for the excited level's tabulated quadrupole moment Q of −132 mb (Stone, IAEA, INDC(NDS)-0833, 2021). A site's number counts its element's sites in the structure's order.", "The isomer shift is against CaSnO₃ or SnO₂, from the density at the nucleus by a straight line that is fitted to the measured shifts of 27 sites. How well it ranks similar crystals hasn't been tested.", "Spin–orbit coupling is left out, which can move the gradients at and beside Sn. In our tests it moved some heavy elements' by next to nothing, and Bi's in Bi₂Se₃ by over half.", "The remaining notes are on the crystal's structure and ground state.", "The gap of a halide in r²SCAN+rVV10 is typically 25 to 35% too narrow, by our tests."], "structure": {"cell": {"a": 7.374, "b": 12.772, "c": 12.827, "beta": 101.04}, "sites": [["Cd", "2a", 0, 0, 0], ["Sn", "2d", 0, 0.5, 0.5], ["Sn", "4g", 0, 0.3333, 0], ["Sn", "4h", 0, 0.1673, 0.5], ["Br", "4i", 0.121, 0, 0.3672], ["Br", "4i", 0.2699, 0, 0.8737], ["Br", "8j", 0.1983, 0.1562, 0.1265], ["Br", "8j", 0.1221, 0.3341, 0.364]], "relaxed_in": "r²SCAN+rVV10", "starting_structure": "a calculated one from the Alexandria database"}, "values": {"sites": {"Sn1": {"isomer_shift_mm_per_s": 4.27, "quadrupole_splitting_mm_per_s": -0.13, "Vzz_1e21_V_per_m2": 1.52, "asymmetry": 0.27, "Vzz_axis": "at 57° to its shortest bond (to Br)"}, "Sn2": {"isomer_shift_mm_per_s": 4.26, "quadrupole_splitting_mm_per_s": -0.23, "Vzz_1e21_V_per_m2": 2.79, "asymmetry": 0.01, "Vzz_axis": "at 58° to its shortest bond (to Br)"}, "Sn3": {"isomer_shift_mm_per_s": 4.27, "quadrupole_splitting_mm_per_s": -0.13, "Vzz_1e21_V_per_m2": 1.53, "asymmetry": 0.14, "Vzz_axis": "at 56° to its shortest bond (to Br)"}}, "mean_isomer_shift_mm_per_s": 4.27}, "ground_state": {"method": "r²SCAN+rVV10", "program": "dft", "energy_above_hull_meV_per_atom": 48, "magnetic_order": "none"}, "notes_on_the_results": {"notes": ["By Löwdin's projections, Sn1's valence shell holds 1.98 s and 1.44 p electrons, of which the p orbital along the axis of Vzz holds 0.46 electrons, and the two across it 0.49 each on average; Sn2's valence shell holds 1.98 s and 1.44 p electrons, of which the p orbital along the axis of Vzz holds 0.45 electrons, and the two across it 0.50 each on average; Sn3's valence shell holds 1.98 s and 1.44 p electrons, of which the p orbital along the axis of Vzz holds 0.46 electrons, and the two across it 0.49 each on average. These counts move charge from anions to cations, so they compare only between sites with like neighbours, and to about 0.03 electron. In our tests an imbalance of under 0.2 electron followed the gradient poorly. In a few test crystals an s electron was worth about +3.6 mm/s of shift, and a p electron −0.4."]}, "run_times": {"this_property": ["r²SCAN+rVV10 single point with electric field gradients (18 atoms, 63 k-points): 13 s on 16 vCPUs (Intel Xeon).", "r²SCAN+rVV10 single point (18 atoms, 63 k-points): 16 s on 16 vCPUs (Intel Xeon).", "Together these used 7.7 vCPU-minutes."]}}